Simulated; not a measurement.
{"formula": "BaBe2(PO4)2", "space_group": "P-3m1", "property": "Bader charges", "method": {"name": "r²SCAN, with Bader's analysis of the density", "program": "our DFT code", "known_error": "In our tests on over 100 crystals, our DFT code's and VASP's mean charges of an element differed by 0.01 e in the median, and by about 0.3 e at most, in perchlorates, where our DFT code's match a calculation with all the electrons."}, "notes": ["A Bader charge is not an oxidation state: in a salt it's usually smaller, and in an alloy it also counts how the atoms share the space.", "Our own script averages the atoms' charges, and gives any maximum of the density on a bond between two like atoms of a non-metal or metalloid to those atoms.", "The remaining notes are on the crystal's structure and ground state.", "The gap in r²SCAN is typically 20 to 30% too narrow, by our tests."], "values": {"mean_charges_e": {"Ba": 1.72, "Be": 1.78, "P": 3.91, "O": -1.64}, "mean_basin_volumes_Å3": {"Ba": 24.6, "Be": 1.3, "P": 2.7, "O": 15.6}}, "structure": {"cell": {"a": 5.061, "c": 7.429}, "sites": [["Ba", "1a", 0, 0, 0], ["Be", "2d", "1/3", "2/3", 0.2981], ["P", "2d", "1/3", "2/3", 0.7098], ["O", "2d", "1/3", "2/3", 0.5085], ["O", "6i", 0.496, 0.504, 0.7893]], "relaxed_in": "r²SCAN", "starting_structure": "a calculated one from the Materials Project"}, "ground_state": {"method": "r²SCAN", "program": "our DFT code", "energy_above_hull_meV_per_atom": 0, "magnetic_order": "none"}, "notes_on_the_results": {"notes": ["The basins leave out 4% of the cell, where the density is under 0.001 electrons per bohr³."]}, "run_times": {"this_property": ["Our DFT code, r²SCAN single point with Bader charges (13 atoms, 288 k-points): 12 s on 4 vCPUs (AMD EPYC)."]}}